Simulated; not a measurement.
{"formula": "Sc5Al", "space_group": "Cmmm", "property": "Bader charges", "method": {"name": "r²SCAN, with Bader's analysis of an all-electron density by linearised augmented plane waves (LAPW), on the structure that was relaxed by PAW", "program": "The DFT code, after a first analysis in the DFT code", "known_error": "LAPW is used since a first analysis by PAW showed a very flat density between the atoms. There a small change of the density can create, remove or multiply the electrons outside the atoms, and the DFT code warns that even a small error or strain can change an atom's charge by over 1 e. We give no figure for LAPW's own error, and these values are for one functional, one volume and one k-mesh, and for its default basis. A larger basis can still change or remove a faint maximum."}, "notes": ["Sites are numbered by element in the order of the structure's list, and are given only where an element's atoms differ by 0.05 e or more.", "A Bader charge is not an oxidation state: in a salt it's usually smaller, and in an alloy it also counts how the atoms share the space.", "Our own script averages the atoms' charges, and gives any maximum of the density on a bond between two like atoms of a non-metal or metalloid to those atoms.", "Electrons between the atoms, as in an electride, count as an atom's unless the density has a maximum there."], "caution": "The crystal's structure or ground state is in some doubt; see the notes after the results.", "structure": {"cell": {"a": 4.49, "b": 13.814, "c": 4.45}, "sites": [["Sc", "2a", 0, 0, 0], ["Sc", "4i", 0, 0.3353, 0], ["Sc", "4j", 0, 0.1583, 0.5], ["Al", "2c", 0.5, 0, 0.5]], "relaxed_in": "r²SCAN", "starting_structure": "a calculated one from the Alexandria database"}, "values": {"mean_charges_e": {"Sc": 0.54, "Al": -2.38}, "charges_of_unlike_sites_e": {"Sc1": 0.13, "Sc2": 0.75, "Sc3": 0.54}, "mean_basin_volumes_Å3": {"Sc": 19.6, "Al": 37.5}, "electrons_outside_the_atoms_per_formula_unit": 0.32}, "ground_state": {"method": "r²SCAN", "program": "dft", "energy_above_hull_meV_per_atom": 56, "magnetic_order": "antiferromagnetic", "kind_of_order_is_decided_in_this_method": false}, "notes_on_the_results": {"notes": ["The density has maxima away from the nuclei, whose 0.32 electrons per formula unit belong to no atom.", "Those maxima are faint: on the way to a nearby nucleus the density falls by at most 0.75%. The charges of a formula unit's atoms add up to the electrons outside the atoms, and so depend on them too.", "A run by PAW on the same build, with a cutoff of 700 eV, has 0.33 electrons per formula unit outside the atoms, and the same charges within 0.01 e.", "The LAPW run was spin-polarised, and its cell of 12 atoms ended with an absolute magnetisation of 5.60 μB, for the first analysis's 5.57.", "The remaining notes are on the crystal's structure and ground state.", "DFT often gives a metal weak moments that the real one lacks, so this one's may not be real.", "In its magnetic order, a distortion shifts atoms by up to 0.03 Å, which is averaged out in the structure that is given."]}, "run_times": {"this_property": ["r²SCAN single point with Bader charges (12 atoms, 324 k-points, spin-polarised): 65 s on 16 vCPUs (AMD EPYC).", "r²SCAN all-electron LAPW single point with Bader charges (12 atoms, 324 k-points, spin-polarised): 6.5 min on 4 vCPUs (Intel Xeon).", "r²SCAN single point with Bader charges (12 atoms, 324 k-points, spin-polarised, 700 eV cutoff): 3.7 min on 4 vCPUs (Intel Xeon).", "Together these used 58 vCPU-minutes."]}}